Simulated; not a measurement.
{"formula": "Lu2FeB6", "space_group": "Pbam", "property": "Mössbauer parameters", "of": {"nucleus": "57Fe"}, "method": {"name": "r²SCAN", "program": "dft", "known_error": "In our tests its isomer shifts missed 37 measured ones by 0.07 mm/s on average, and its splittings were typically a quarter off, but far more in FeSi, FeP and FeSe and where d orbitals are nearly degenerate."}, "notes": ["The parameters are for atoms at rest. Velocities are for the γ ray of 14.41 keV. The splitting has the sign of eQVzz, for the excited level's tabulated quadrupole moment Q of +160 mb (Stone, IAEA, INDC(NDS)-0833, 2021).", "The isomer shift is against α-iron, at room temperature, from the density at the nucleus by a straight line that is fitted to the measured shifts of 37 sites.", "Spin–orbit coupling is left out, which can move the gradients at and beside Lu. In our tests it moved some heavy elements' by next to nothing, and Bi's in Bi₂Se₃ by over half.", "Where the asymmetry is near 1, the signs and Vzz's axis say little."], "values": {"sites": {"Fe": {"isomer_shift_mm_per_s": 0.2, "quadrupole_splitting_mm_per_s": 0.86, "Vzz_1e21_V_per_m2": 4.65, "asymmetry": 0.84, "Vzz_axis": "along c"}}}, "structure": {"cell": {"a": 8.943, "b": 11.285, "c": 3.447}, "sites": [["Lu", "4g", 0.0569, 0.129, 0], ["Lu", "4g", 0.1774, 0.4148, 0], ["Fe", "4g", 0.1385, 0.6796, 0], ["B", "4h", 0.0159, 0.2882, 0.5], ["B", "4h", 0.0538, 0.5674, 0.5], ["B", "4h", 0.1073, 0.9706, 0.5], ["B", "4h", 0.1318, 0.8146, 0.5], ["B", "4h", 0.2094, 0.2345, 0.5], ["B", "4h", 0.2528, 0.0813, 0.5]], "relaxed_in": "r²SCAN", "starting_structure": "a measured one from the Crystallography Open Database"}, "ground_state": {"method": "r²SCAN", "program": "dft", "energy_above_hull_meV_per_atom": 0, "magnetic_order": "none"}, "notes_on_the_results": {"notes": ["By Löwdin's projections, Fe's d orbitals hold 6.79 electrons, and dxy + dx²−y² − (dxz + dyz)/2 − dz² is +0.28, with z along the axis of Vzz. These counts move charge from anions to cations, so they compare only between sites with like neighbours, and to about 0.03 electron. A positive imbalance makes Vzz more positive, but uneven p orbitals, which aren't counted, often outweigh it."]}, "run_times": {"this_property": ["r²SCAN single point with electric field gradients, 2 runs (36 atoms): 31 s (162 k-points) and 51 s (320 k-points) on 16 vCPUs (Intel Xeon).", "r²SCAN single point (36 atoms, 240 k-points): 59 s on 16 vCPUs (Intel Xeon).", "Together these used 38 vCPU-minutes."]}}